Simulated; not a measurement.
{"formula": "Mn4Co8Ga3Si", "space_group": "R-3m", "property": "plasma frequency and Fermi velocity", "method": {"name": "r²SCAN", "program": "The DFT code and BoltzTraP2 26.3.1", "known_error": "In our tests on 28 metals, its plasma frequencies missed the measured ones by 13% in the median and were mostly too high, most of all in the magnets Fe and FeSn, at 1.7 and 2.6 times the measured."}, "notes": ["BoltzTraP2 interpolated the bands from 2475 irreducible k-points. The sums over the Fermi surface are at 300 K, without spin–orbit coupling. The plasma frequency is Drude's, unscreened. All electrons are taken to have one mean free path λ, which isn't calculated. Correlations that make electrons heavier are left out.", "These are the figures of the magnetic order that is given, and can change much with that order.", "The remaining notes are on the crystal's structure and ground state.", "r²SCAN puts the magnetic metals Cr, Fe and Co too low in energy beside many of their compounds, so one that has been made can seem unstable, most of all where that element is among its competing phases.", "r²SCAN can give a metal moments that are too large, or that the real one lacks, and can choose the wrong order."], "caution": "The crystal's structure or ground state is in some doubt; see the notes after the results.", "structure": {"cell": {"a": 3.995, "c": 39.159}, "sites": [["Mn", "6c", 0, 0, 0.1251], ["Mn", "6c", 0, 0, 0.3754], ["Co", "6c", 0, 0, 0.0629], ["Co", "6c", 0, 0, 0.1861], ["Co", "6c", 0, 0, 0.3124], ["Co", "6c", 0, 0, 0.4395], ["Ga", "3a", 0, 0, 0], ["Ga", "6c", 0, 0, 0.2495], ["Si", "3b", 0, 0, 0.5]], "relaxed_in": "r²SCAN", "starting_structure": "a calculated one, made by putting other elements into a structure from the Materials Project or the Crystallography Open Database and relaxing it with the learned potential PET-OMat"}, "values": {"plasma_frequency_eV": 2.76, "rms_fermi_velocity_1e5_m_per_s": 2.53, "resistivity_times_mean_free_path_1e-16_ohm_m2": 18.7, "lowest_plasma_frequency_eV": 2.62, "highest_plasma_frequency_eV": 2.82, "resistivity_times_mean_free_path_along_best_axis_1e-16_ohm_m2": 17.7, "resistivity_times_mean_free_path_along_worst_axis_1e-16_ohm_m2": 21.0, "spin_polarisation_of_current_percent": 62}, "ground_state": {"method": "r²SCAN", "program": "dft", "energy_above_hull_meV_per_atom": 1, "magnetic_order": "ferromagnetic", "kind_of_order_is_decided_in_this_method": false}, "notes_on_the_results": {"notes": ["The plasma frequency is 2.82 eV in the ab plane and 2.62 along c, with a root mean square of 2.76.", "The resistivity times λ is 17.7 × 10⁻¹⁶ Ω m² in the ab plane and 21.0 along c, with a harmonic mean of 18.7.", "The mean plasma frequency is 2.48 eV for the majority spin and 1.20 eV for the minority spin, which add in squares. In these sums the two spins have 0.39 and 0.13 states per eV and atom, with root-mean-square velocities of 2.62 and 2.21 × 10⁵ m/s. With one relaxation time, the current's spin polarisation is 62%, in favour of the majority spin.", "The remaining notes are on the crystal's structure and ground state.", "The magnetic order is undecided, since the lowest states are too close to rank with confidence."]}, "run_times": {"this_property": ["r²SCAN single point with band energies, 24 runs (16 atoms, 1,352 k-points, spin-polarised): from 35 s (bands at 49 k-points) to 92 s (bands at 309 k-points) on 16 vCPUs (AMD EPYC), summing to 27 min.", "BoltzTraP2, band interpolation and Boltzmann transport, 5 runs (16 atoms): from 7 s (20 bands, 49 irreducible k-points) to 42 s (21 bands, 2,475 irreducible k-points) on 4 vCPUs (Intel Xeon), summing to 81 s.", "Together these used 7.3 vCPU-hours."]}}